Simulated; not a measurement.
{"formula": "Tm2MoSbO8", "space_group": "Cmmm", "property": "band gap", "method": {"name": "HSE06, without phonons or spin–orbit coupling", "program": "our DFT code", "known_error": "In our one test on a magnet of a 4d or 5d metal HSE06's gap was about 2 eV wider than the measured one, and in 44 magnetic insulators of 3d metals it missed by 0.7 eV on average."}, "notes": ["Whether the gap is direct is judged in the zone of the magnetic cell, which is twice as large as the crystal's primitive cell and folds its bands.", "Real 4f levels can lie within the gap, and absorb light below it.", "Excitations within a partly filled d shell can absorb light far below this gap.", "Spin–orbit coupling, which is left out, may change this gap.", "An atomic sphere holds only a third to three quarters of a 4d or 5d ion's spin.", "The remaining notes are on the crystal's structure and ground state.", "Tm is calculated as trivalent, with its 4f electrons held in the core, so their moment and levels are left out. Its PAW file is pslibrary's, regenerated with an added f projector that was set by agreement with VASP.", "Tm's empty 4f level may really lie below the conduction band, and narrow the gap.", "VASP's runs for spin–orbit coupling didn't start from the ground state's filling of the orbitals, and with a U they may have ended in others.", "The gap in r²SCAN+U may be too narrow, but a U on Mo or W can also open a gap in a crystal that is really a metal.", "The ground state's values with spin–orbit coupling are our DFT code's without it, plus the changes that VASP finds in r²SCAN+U, since our DFT code can't add it with our PAW files that hold 4f electrons in the core.", "r²SCAN+U can choose the wrong magnetic order, or give one to a crystal that really has none.", "A U can give moments to a compound with one d electron that really has none, as it does the metal SrVO₃, and VO₂, whose ions really pair."], "caution": "Some of these results are doubtful; see the notes after them.", "values": {"band_gap_eV": 2.95, "gap_type": "indirect, but nearly direct", "least_direct_gap_eV": 2.97, "band_gap_with_spin_orbit_eV": null, "sizes_of_the_largest_moments_within_atomic_spheres_μB": {"Mo": 0.5}}, "structure": {"cell": {"a": 6.752, "b": 6.988, "c": 6.479}, "sites": [["Tm", "4k", 0, 0, 0.2514], ["Mo", "2b", 0.5, 0, 0], ["Sb", "2c", 0.5, 0, 0.5], ["O", "4g", 0.2219, 0, 0], ["O", "4h", 0.2116, 0, 0.5], ["O", "8n", 0, 0.3198, 0.2515]], "relaxed_in": "r²SCAN+U (U = 2.7 eV on Mo)", "starting_structure": "a calculated one from the Alexandria database"}, "ground_state": {"method": "r²SCAN+U", "program": "our DFT code", "energy_above_hull_meV_per_atom": 72, "band_gap_eV": 2.61, "band_gap_with_spin_orbit_eV": 2.6, "magnetic_order_without_4f_moments": "antiferromagnetic"}, "notes_on_the_results": {"notes": ["HSE06 can hold up moments and open a false gap in a compound of a 4d or 5d metal that is really a metal, as many ruthenates and molybdates are.", "HSE06 with spin–orbit coupling isn't set up here for magnets. The change that the coupling makes in VASP's r²SCAN+U would leave a gap of 2.94 eV, but what it does to this partly filled shell there needn't hold in HSE06."]}, "run_times": {"this_property": ["Our DFT code, HSE06 single point with band energies, 2 runs (24 atoms, 30 k-points, bands at 7 k-points, spin-polarised): 10 to 11 min each on 16 vCPUs (Intel Xeon).", "Our DFT code, PBEsol+U single point, 2 runs (24 atoms, 12 k-points, spin-polarised): 6 to 8 s each on 4 vCPUs (AMD EPYC).", "Our DFT code, PBEsol+U search for the lowest filling of the orbitals (24 atoms, 12 k-points, spin-polarised, light settings): 12 s on 4 vCPUs (AMD EPYC).", "Together these used 5.8 vCPU-hours."]}}